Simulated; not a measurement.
{"formula": "Rb3TlPu2Te6", "space_group": "C2/m", "property": "magnetic ground state among collinear orders", "method": {"name": "r²SCAN+rVV10", "program": "dft", "known_error": "On compounds of Ce, Yb and the actinides in our tests, it told rightly whether a magnet has a net moment or is an antiferromagnet in 29 of 41, and gave moments to 30 of 43 that have no magnetic order."}, "notes": ["The moments are spins alone, and a site's is that within a sphere whose radius is about 0.4 of its atom's shortest bond.", "A label such as Te1 counts that element's sites, in the structure's order.", "The values with spin–orbit coupling rest on a further run, with no atom moved and the spins started along c. All the others leave it out. A small change in an actinide's spin doesn't show that the coupling matters little.", "A partly filled 5f shell has several states in r²SCAN, and a calculation can end in one that is up to 0.1 eV per atom above the lowest, with another gap and another ranking of the magnetic orders. In our tests, r²SCAN's volumes for metals with moments on plutonium ran from 6% too small to 10% too large.", "The moments on plutonium are the spins alone, without the orbital moment, which opposes the spin and is usually as large or larger. The real moments on plutonium, and their order, may be quite different, and in many such metals they vanish. With five 5f electrons plutonium's real moment is about 1 μB at most, and with six it is zero, so a larger spin here doesn't mean a larger real moment."], "caution": "Some of these results are doubtful; see the notes after them.", "values": {"magnetic_order": "antiferromagnetic", "kind_of_order_is_decided_in_this_method": true, "net_moment_μB_per_formula_unit": 0.0, "site_moments_μB": {"Pu": [4.62, -4.62], "Te1": [0.14, -0.14], "Te2": [0.14, -0.14, 0.0]}, "with_spin_orbit": {"sizes_of_spin_moments_μB": {"Pu": 4.39}}, "without_it_on_the_same_k_points": {"sizes_of_spin_moments_μB": {"Pu": 4.62}}}, "structure": {"cell": {"a": 8.031, "b": 13.99, "c": 8.722, "beta": 108.03}, "sites": [["Rb", "2a", 0, 0, 0], ["Rb", "4g", 0, 0.3453, 0], ["Tl", "2d", 0, 0.5, 0.5], ["Pu", "4h", 0, 0.1687, 0.5], ["Te", "4i", 0.2069, 0, 0.6974], ["Te", "8j", 0.2487, 0.3207, 0.7054]], "relaxed_in": "r²SCAN+rVV10", "starting_structure": "a calculated one from the Alexandria database"}, "ground_state": {"method": "r²SCAN+rVV10", "program": "dft", "energy_above_hull_meV_per_atom": 58}, "notes_on_the_results": {"notes": ["By their coarse meshes of k-points, the list's energies can be several meV off.", "Spins are opposed in half of the Pu–Pu pairs at 4.62 Å and in none at 4.72 Å. The spins form (1 1 −1) layers 2.0 to 4.0 Å apart, two up and two down.", "This is the lowest state found from 11 collinear starts. The list's distances and energies, per Pu, are from rougher runs with fewer k-points, on the structure relaxed from parallel spins. With the two compared states relaxed and with the full k-points, this state lies 6.9 meV per Pu below parallel spins. The list leaves out further states, from +4.9 up.", "In its magnetic order, a distortion strains the crystal by up to 0.9% and shifts atoms by up to 0.01 Å, which is averaged out in the structure that is given.", "The ground state's band edges weren't searched for again with spin–orbit coupling, so its gap with that may be too wide.", "In r²SCAN+rVV10, a gap as narrow as this crystal's is often half the real one, or less."]}}